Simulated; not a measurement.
{"formula": "EuP6N12H4", "space_group": "Fmm2", "property": "refractive index and optical absorption", "method": {"name": "r²SCAN by independent particles, moved to HSE06's gap, without excitons, local fields, phonons or spin–orbit coupling", "program": "dft", "known_error": "We have no test on magnets, and in our tests on 54 other crystals with direct gaps over 1.2 eV, it missed the refractive index measured below the gap by 3% on average."}, "notes": ["The onsets share the error of HSE06's gap. In our tests on three rock-salt chalcogenides of divalent europium, HSE06's gap was 1 to 1.5 eV narrower than the measured one, and we have no test on its other compounds.", "Coordinates of k are in the reciprocal axes of the conventional cell.", "The remaining notes are on the crystal's structure and ground state.", "r²SCAN can make the volume of a compound of divalent Eu 5% too small.", "r²SCAN puts europium's filled 4f states too high, so the real gap may be much wider than r²SCAN's.", "r²SCAN can choose the wrong magnetic order, or give one to a crystal that really has none."], "caution": "Some of these results are doubtful; see the notes after them.", "values": {"refractive_index_at_long_wavelengths": 1.87, "electronic_permittivity": 3.49, "refractive_index_at_589_nm": 1.9, "birefringence_at_long_wavelengths": 0.004, "birefringence_at_589_nm": 0.002, "abbe_number": 36, "onset_of_direct_absorption_at_1_per_μm_eV": 3.32, "onset_above_band_gap_eV": 0.33, "onset_of_direct_absorption_at_10_per_μm_eV": 7.72, "direct_absorption_at_589_nm_per_μm": 0, "efficiency_of_an_ideal_solar_cell_0.5_μm_thick_by_direct_absorption_percent": 2.2}, "structure": {"cell": {"a": 8.69, "b": 22.871, "c": 4.94}, "sites": [["Eu", "4a", 0, 0, 0.0049], ["P", "8c", 0, 0.2143, 0.4459], ["P", "16e", 0.1634, 0.0973, 0.4945], ["N", "8c", 0, 0.0715, 0.5856], ["N", "8c", 0, 0.2283, 0.1267], ["N", "16e", 0.1483, 0.1711, 0.5212], ["N", "16e", 0.1985, 0.0774, 0.1877], ["H", "16e", 0.247, 0.1911, 0.0089]], "relaxed_in": "r²SCAN", "starting_structure": "a guess, made by putting other elements into another crystal's structure, and relaxing or resizing it with learned potentials"}, "ground_state": {"method": "r²SCAN", "program": "dft", "energy_above_hull_meV_per_atom": 0, "magnetic_order": "ferromagnetic", "kind_of_order_is_decided_in_this_method": false}, "notes_on_the_results": {"notes": ["Every transition is moved up by 2.02 eV, which makes the least direct gap 3.01 eV, as in HSE06. That is also its band gap, to within 0.02 eV.", "The transition across r²SCAN's least direct gap, at the zone-boundary point k = (0, 1, 0), is weak: its Kane energy 2|p|²/m is 0.02 eV, as a mean over polarisations (0.00 along a, 0.04 along b and 0.01 along c). That is summed over the 5 transitions within about 0.03 eV of the lowest. No transition at that point up to 3.0 eV higher has a mean Kane energy of 1 eV.", "Direct absorption that is under 1 per μm, but can still matter in a thick piece, begins at the least direct gap of 3.01 eV.", "Some polarisation reaches 1 per μm at 3.24 eV, and at 3.50 eV all of them do, a spread of 0.26 eV. By axis, it is first reached at 3.44 eV along a, 3.24 eV along b and 3.50 eV along c.", "Up to 10 eV, the mean ε₂, smoothed by 0.1 eV, has peaks of 0.48 at 3.7 eV and 0.47 at 4.8 eV.", "Sunlight (AM1.5G) offers 1.9 mA/cm² above the band gap of 2.99 eV, of which a film 500 nm thick on a mirror, with no reflection at its front, absorbs 0.9. With only the radiative loss of a perfect absorber with that gap, a film's efficiency would be 2.2%. That is as uncertain as the absorption near the edge.", "The shift exceeds the gap that it corrects, so the strength of the absorption near the edge is uncertain. Where that absorption is strong, the index is uncertain too, even at long wavelengths. In a magnet one shift for all transitions is crude, and those within an ion's own shell, which colour many such crystals, are missing. r²SCAN misplaces the f levels of Eu, so the transitions from or to them are unreliable.", "The remaining notes are on the crystal's structure and ground state.", "The magnetic order is undecided, since the lowest states are too close to rank with confidence."]}, "run_times": {"this_property": ["HSE06 single point with band energies (23 atoms, 50 k-points, bands at 4 k-points, spin-polarised): 81 s on 16 vCPUs (Intel Xeon).", "r²SCAN single point with independent-particle optics (23 atoms, 240 k-points, 60-point k-mesh for the optics, 130 bands, k·p interpolation between the k-points, spin-polarised): 1.9 min on 16 vCPUs (Intel Xeon).", "r²SCAN single point with independent-particle optics (23 atoms, 240 k-points, 1 k-point for the optics, 41 empty bands, spin-polarised): 85 s on 16 vCPUs (Intel Xeon).", "Together these used 75 vCPU-minutes."]}}